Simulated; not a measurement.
{"formula": "NaLi2AlH6", "space_group": "R3", "property": "effective masses", "method": {"name": "r²SCAN without spin–orbit coupling or phonons, as the bare bands' conductivity masses, averaged over each edge's carriers at 300 K", "program": "The DFT code and BoltzTraP2 26.3.1", "known_error": "In our tests against HSE06 with spin–orbit coupling, r²SCAN's mean masses were 8% off for the electrons of 12 semiconductors and 13% off for the holes of nine, which were mostly too light."}, "notes": ["A carrier's mass is the harmonic mean over directions.", "The distance to the next band is the least at one k-point, among the states within 0.1 eV of the edge.", "Coordinates of k are in the reciprocal axes of the conventional cell.", "The remaining notes are on the crystal's structure and ground state.", "The gap in r²SCAN is typically 20 to 30% too narrow, by our tests."], "structure": {"cell": {"a": 4.934, "c": 13.477}, "sites": [["Na", "3a", 0, 0, 0], ["Li", "3a", 0, 0, 0.2156], ["Li", "3a", 0, 0, 0.7271], ["Al", "3a", 0, 0, 0.5275], ["H", "9b", 0.0324, 0.3612, 0.1266], ["H", "9b", 0.0842, 0.71, 0.2768]], "relaxed_in": "r²SCAN", "starting_structure": "a calculated one from the Alexandria database"}, "values": {"electron_mass_mₑ": 0.52, "electron_masses_by_direction_mₑ": {"in the ab plane": 0.78, "along c": 0.32}, "electron_density_of_states_mass_mₑ": 0.57, "effective_density_of_conduction_states_at_300_K_per_cm3": 1.1e+19, "conduction_bottom_at": "Γ", "distance_to_the_next_conduction_band_eV": 1.33, "hole_mass_mₑ": 2.7, "hole_masses_by_direction_mₑ": {"in the ab plane": 4.2, "along c": 1.6}, "hole_density_of_states_mass_mₑ": 11, "effective_density_of_valence_states_at_300_K_per_cm3": 9.4e+20, "valence_top_at": "near k = (0.27, −0.11, 1.11)", "distance_to_the_next_valence_band_eV": 0.06}, "ground_state": {"method": "r²SCAN", "program": "dft", "energy_above_hull_meV_per_atom": 21, "magnetic_order": "none"}, "run_times": {"this_property": ["r²SCAN single point with band energies, 2 runs (10 atoms, 100 k-points): 2 s (bands at 1 k-point) and 5 s (bands at 114 k-points) on 4 vCPUs (AMD EPYC).", "r²SCAN single point with band energies, 4 runs (10 atoms, 100 k-points): from 3 s (bands at 262 k-points) to 7 s (bands at 320 k-points) on 16 vCPUs, summing to 22 s.", "BoltzTraP2, band interpolation and Boltzmann transport (10 atoms, 3 bands, 642 irreducible k-points): 9 s on 4 vCPUs (AMD EPYC).", "Together these used 6.9 vCPU-minutes."]}}